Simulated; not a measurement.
{"film": "amorphous In–Ga–Zn oxide (In:Ga:Zn = 1:2:1)", "defect": "one added H", "method": "Plane-wave PAW DFT in VASP 6.6.1, with the potentials In_d, Ga_d_GW, Zn, O and H, at 450 eV, in a periodic amorphous cell of about 72 metal atoms, made self-consistent at the one k-point (¼, ¼, ¼). Each run begins with a rough one in PBEsol, which in a charged cell gives a BRMIX warning, as it starts from neutral atoms. Every run is a single point at a structure that r²SCAN relaxed in our DFT code, in a cell that a learned potential had quenched. A defect's structure is a minimum from a search about one site. It needn't be the lowest there, nor its charge the stable one. The cell has one defect for about 100 O, and a uniform background cancels any charge. Its O are matched to the perfect film's by the least movement, which also names any vacant site, and a distance from the defect is from the nearest of that site and its H. r²SCAN and LAK are meta-GGAs, and HSE06 is a screened hybrid. A quadrupole coupling, as NMR sees it, is C_Q = eQV_zz/h, where V_zz is the largest principal value in size of the electric field gradient at the nucleus, with the atoms at rest and no spin. η is that tensor's asymmetry, from 0 to 1, and near 1 the sign of C_Q means little. Q is 2.85783 for ²H, −25.58 for ¹⁷O, 772 for ¹¹⁵In, 107 for ⁷¹Ga and 122 for ⁶⁷Zn, in mb (Pyykkö, Mol. Phys. 116, 1328, 2018), the last good to 8%. The cores are frozen, so their polarisation is left out. The atoms described are any H, any hydroxyl's O, the nearest metal to any H on metal and, where electrons are trapped, the nearby metal or pair of metals whose spheres gain most s electrons in r²SCAN. Beside an H, those must also match the metals that hold the electrons in our DFT code. If that leaves no O or no metal, the most changed one is added, which is that within 4 Å whose 1s level the defect moves most, up or down. In, Ga and Zn count as bonded to O within 2.65, 2.35 and 2.5 Å, and to H within 2.45, 2.2 and 2.25, and H to O within 1.3.", "film's_making": "The film is modelled by 8 cubic, periodic and stoichiometric cells of 171 atoms, with no surface and no hydrogen of their own. A learned potential cooled each from a melt, at 10 K/ps from 1,900 to 700 K, at no pressure. r²SCAN relaxed the cells to zero pressure, though a cube keeps a shear stress of about 1 GPa, and aged them: it put a vacancy (neutral, and +2) or a proton at each O, or a hydride beside each metal atom, relaxed, undid that and relaxed again, and kept any form that was over 0.04 eV lower with no O–O or metal–metal bond. A wider search can still find lower ones. A sputtered or ALD film isn't made so, and its structure may differ.", "known_errors": "Against PySCF's r²SCAN with all electrons in 11 small molecules, the gradients at In, Ga and Zn were on average 10 to 12% too small with the usual potentials, and 2 to 4% with semicore ones, which free the next s and p shells. With either they were about 4% too small at O, and 3% too large at H. In four cells of amorphous InGaZnO₄, semicore potentials raised In's by 10%, Ga's by 9% and Zn's by 4%. No value here is corrected for that. In five defects' cells with the usual potentials, a cutoff of 600 eV or four k-points moved an element's in r²SCAN by under 1% on average. No larger cell was tried, and no second code has repeated a film.", "lab_check": "Against seven measured couplings of Zn, Ga and O in crystalline oxides and hydroxides, r²SCAN's median miss was 20%, which misses our bar of 15%, LAK's 20% and HSE06's 18%. r²SCAN's were 20 to 26% too small at three Ga, 43% at the one Zn, and up to 17% too large at three O. With semicore potentials, which we tried afterwards, its median miss was 18%. We found none at In or H, or in a film.", "series": "Quadrupole couplings: added H atoms in amorphous In–Ga–Zn oxide (In:Ga:Zn = 1:2:1)", "cell": {"name": "cell 7, site 73", "atoms_with_no_defect": "In18 Ga36 Zn18 O99", "side_Å": 12.81, "film's_density_g/cm³": 5.66}, "charge": "+1", "hydrogen_is": "a hydroxyl", "atoms_within_4_Å_of_the_defect_or_described_below,_by_their_numbers_in_this_cell,_xyz_in_Å": "H 171: 0.00 0.00 0.00; O 158: -0.12 0.84 0.53; O 155: -0.33 -1.25 -1.02; Ga 53: -1.99 0.84 0.75; In 14: 0.86 2.34 -0.76; O 107: 2.00 0.42 -1.67; Ga 52: 0.17 -2.76 -0.01; Ga 32: 1.09 -1.10 -2.29; O 96: -2.68 0.31 -0.79; Ga 51: -1.90 -0.71 -2.10; O 82: 0.74 -2.47 1.72; O 73: 2.04 -2.22 -0.92; O 131: -0.75 2.28 -2.25; Ga 23: 3.32 -0.68 -0.53; O 118: -2.65 -0.16 2.17; Zn 57: -0.38 2.86 2.08; Ga 34: 1.93 -1.32 2.69; O 136: 0.24 -0.58 3.51; O 157: -0.61 -0.60 -3.47; O 135: -1.63 -3.11 0.96; In 13: -1.50 -1.90 2.74; O 129: -2.23 2.48 1.56; O 142: 3.26 -1.00 1.38; O 163: 2.50 2.72 0.51; O 78: -0.04 3.87 0.42", "nuclei": [{"nucleus": "²H of atom 171", "is": "a hydroxyl's H", "neighbours_(and_how_many_O_each_metal_has)": "nearest O at 1.000 and 1.65 Å; its O has Ga at 1.88 Å (4 O), In at 2.21 Å (6 O)", "C_Q_MHz": {"r²SCAN": 0.195, "LAK": 0.193, "HSE06": 0.196}, "η": {"r²SCAN": 0.09, "LAK": 0.1, "HSE06": 0.09}}, {"nucleus": "¹⁷O of atom 158", "is": "a hydroxyl's O", "neighbours_(and_how_many_O_each_metal_has)": "Ga at 1.88 Å (4 O), In at 2.21 Å (6 O); H at 1.000 Å", "from_the_defect_Å": 1.0, "in_the_perfect_film": "Ga at 1.81 Å (4 O), Zn at 2.04 Å (5 O), In at 2.11 Å (6 O)", "moved_from_there_Å": 0.28, "in_the_perfect_film_in_r²SCAN": {"C_Q_MHz": -3.63, "η": 0.5}, "C_Q_MHz": {"r²SCAN": 5.18, "LAK": 5.06, "HSE06": 5.33}, "η": {"r²SCAN": 0.67, "LAK": 0.79, "HSE06": 0.65}}, {"nucleus": "⁶⁷Zn of atom 57", "is": "the most changed metal within 4 Å", "neighbours": "O at 1.86, 1.96, 1.97 and 2.11 Å; nearest metal Zn at 2.68 Å", "from_the_defect_Å": 3.55, "in_the_perfect_film": "O at 1.88, 2.00, 2.04, 2.06 and 2.36 Å; nearest metal Zn at 2.70 Å", "moved_from_there_Å": 0.29, "in_the_perfect_film_in_r²SCAN": {"C_Q_MHz": -22.1, "η": 0.64}, "C_Q_MHz": {"r²SCAN": -28.7, "LAK": -28.9, "HSE06": -29.9}, "η": {"r²SCAN": 0.69, "LAK": 0.69, "HSE06": 0.67}}], "other_atoms_within_4_Å": {"columns": "the atom (and its neighbours), its distance from the defect in Å, C_Q in MHz in the perfect film in r²SCAN, the same here in r²SCAN, LAK and HSE06, and η here in r²SCAN", "rows": ["O 155 (Ga3) 1.65 4.76 2.90 2.77 3.04 0.68", "Ga 53 (4 O) 2.29 22.8 -20.2 -20.3 -21.0 0.84", "In 14 (6 O) 2.61 171 176 173 186 0.08", "O 107 (InGa3) 2.64 2.20 2.04 1.94 2.13 0.35", "Ga 52 (5 O) 2.77 -22.1 -21.4 -21.6 -22.2 0.55", "Ga 32 (5 O) 2.77 -22.9 -20.1 -20.3 -20.9 0.64", "O 96 (Ga2Zn) 2.81 4.75 4.84 4.48 5.06 0.75", "Ga 51 (5 O) 2.92 -13.9 -15.4 -15.5 -16.0 0.39", "O 82 (In2Ga2) 3.10 -3.33 -3.43 -3.23 -3.57 0.90", "O 73 (InGa3) 3.15 2.38 2.41 2.27 2.54 0.45", "O 131 (InGaZn) 3.29 5.18 5.23 4.87 5.42 0.73", "Ga 23 (5 O) 3.42 -15.0 -15.3 -15.4 -15.8 0.12", "O 118 (InGa2Zn) 3.43 2.32 2.19 2.01 2.36 0.49", "Ga 34 (5 O) 3.56 8.4 8.1 8.1 8.3 0.94", "O 136 (InGa2Zn) 3.56 3.19 3.16 3.03 3.28 0.74", "O 157 (Ga3Zn) 3.58 3.22 3.11 3.02 3.19 0.74", "O 135 (In2Ga2) 3.64 -1.74 1.81 1.80 1.80 0.84", "In 13 (6 O) 3.66 124 126 124 132 0.28", "O 129 (GaZn3) 3.68 2.28 1.51 1.37 1.57 0.09", "O 142 (Ga3) 3.68 6.38 6.41 6.01 6.62 0.07", "O 163 (InGaZn) 3.73 5.37 5.44 4.96 5.69 0.03", "O 78 (InZn3) 3.89 -2.51 -2.53 -2.37 -2.62 0.37"]}, "run_times": ["r²SCAN ground state, with core levels and field gradients, in VASP, 2 runs (171 to 172 atoms): 662 to 1,061 s each on 16 vCPUs (AMD EPYC).", "LAK ground state, with core levels and field gradients, in VASP (172 atoms): 853 s on 16 vCPUs (AMD EPYC).", "HSE06 ground state, with core levels and field gradients, in VASP (172 atoms): 4,123 s on 16 vCPUs (AMD EPYC)."]}